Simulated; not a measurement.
{"formula": "CaLu2", "space_group": "Fd-3m", "property": "optical response and colour of a metal", "method": {"name": "r²SCAN", "program": "dft", "known_error": "In our tests on 21 metals, its reflectance near 633 nm missed the measured one by 4 percentage points in the median, but by 19 to 28 in copper, TiN and AuAl₂, and in an earlier test by 38 in VN."}, "notes": ["The spectrum is that of independent particles, without local fields or spin–orbit coupling. The free electrons' damping isn't calculated, but taken as 0.1 eV. The transitions between bands are smeared by 0.1 eV, and their lifetimes, which would smooth peaks and dips, are left out.", "A reflectance is a flat surface's at normal incidence, and the colour is that of its mirror reflection in daylight. They and ε are means over polarisations. The film is free-standing and has that mean ε, and the sunlight is AM1.5G. The sphere is far smaller than the wavelength, and a value for a range is a mean over photon energy. The dip is the lowest clear local minimum from 390 to 750 nm, and its place is only rough.", "These are the figures of the magnetic order that is given, and can change much with that order. The plasma energy and colour can be far off if the moments are false.", "The lowest plasmon is taken as the first energy at which ε₁ rises through zero with an ε₂ under 2, or under 5 if that zero is sharp. The strongest peak of energy loss can lie far higher. Over 8 eV ε₁ often grazes zero, so the plasmon can be many eV wide, and another zero could have counted. Its energy hasn't been tested against measurement."], "caution": "The crystal's structure or ground state is in some doubt; see the notes after the results.", "structure": {"origin_choice": 2, "cell": {"a": 9.404}, "sites": [["Ca", "8a", 0.125, 0.125, 0.125], ["Lu", "16d", 0.5, 0.5, 0.5]], "relaxed_in": "r²SCAN", "starting_structure": "a calculated one from the Open Quantum Materials Database"}, "values": {"unscreened_plasma_energy_of_free_electrons_eV": 2.47, "lowest_plasmon_eV": 11.51, "interband_onset_eV": null, "reflectance_percent": {"450 nm": 64, "550 nm": 54, "633 nm": 60, "650 nm": 60}, "permittivity_at_633_nm": {"ε1": -7.2, "ε2": 14}, "dip_in_reflectance": {"wavelength_nm": 560, "reflectance_percent": 52}, "interband_ε2": {"0.5 eV": 68, "0.75 eV": 34, "1 eV": 26, "1.25 eV": 21, "1.5 eV": 19, "2 eV": 13, "3 eV": 4.6, "5 eV": 2.5}, "plasmonic_quality_−ε1/ε2_at_633_nm": 0.51, "colour_CIELAB": {"L*": 80, "a*": 4, "b*": -6, "C*": 7}, "sunlight_absorbed_by_an_opaque_piece_percent": 40, "daylight_through_a_10_nm_film_percent": 34, "absorption_of_a_small_sphere_in_water_um2_per_um3": {"400 to 700 nm": 29, "700 to 1350 nm": 7.0}, "mean_interband_ε2_from_800_to_2500_nm": 30}, "ground_state": {"method": "r²SCAN", "program": "dft", "energy_above_hull_meV_per_atom": 238, "magnetic_order": "ferromagnetic"}, "notes_on_the_results": {"notes": ["The mean ε₁ first rises through zero at 4.08 eV, but with an ε₂ of 2.4 that is too damped to count as a plasmon. With such a loss a zero counts only if its width is under a fifth of its energy, and this one's width is 2.41 eV. The lowest zero that is sharp, or has little loss, is the plasmon at 11.51 eV.", "Up to 8 eV, the mean ε₂ of the transitions between bands has local peaks of 5.2 at 5.5 eV and 6.1 at 6.4 eV. It is already over 1 at 0.3 eV, the lowest energy that is looked at, so no onset is given. A clear window, in which it stays under 1 just above the plasmon, is looked for only where the plasmon lies under 5 eV.", "Between 0.5 and 5 eV, a small sphere of it in water absorbs with its most prominent peak at 3.48 eV, where its cross-section for each volume is 126 μm² per μm³ and ε is −2.7 + 2.7i. The sphere's plasmon needs ε₁ near −3.5 and a small ε₂.", "The remaining notes are on the crystal's structure and ground state.", "DFT often gives a metal weak moments that the real one lacks, so this one's may not be real."]}, "run_times": {"this_property": ["r²SCAN single point with independent-particle optics (6 atoms, 432 k-points, 147 bands, k·p interpolation between the k-points, spin-polarised): 48 s on 4 vCPUs (AMD EPYC)."]}}